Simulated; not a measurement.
{"formula": "Pr4O4(PO4)Cl", "space_group": "Pmn2_1", "property": "large polarons", "method": {"name": "r²SCAN, by Fröhlich's model and Feynman's solution of it, from the band masses, the Born charges and the vibrations at Γ", "program": "our DFT code", "known_error": "In our tests on six simple semiconductors and halides, the electrons' coupling lay within 20% of the value that follows from measurements in five (listed by Devreese, arXiv:cond-mat/0004497) and was half of it in CuCl (whose measured phonon we took from memory), and holes, edges of d or f bands and compounds of Pb, Bi or Po weren't tested; none of those tests used our PAW files with 4f in the core."}, "notes": ["With 4f held in the core, the band edges are those of the other electrons, and the real crystal may have a 4f level between them.", "Masses are in electron masses, at the polar phonons' energy from each band edge, and α is the Fröhlich coupling. The model leaves out short-range forces, which can trap a carrier whatever its α.", "Here k is in the reciprocal vectors of the cell that is given.", "The remaining notes are on the crystal's structure and ground state.", "Pr is calculated as trivalent, with its 4f electrons held in the core, so their moment and levels are left out. Its PAW file is pslibrary's, regenerated with an added f projector that was set by agreement with VASP.", "Pr's filled 4f level can really lie above the anions' bands, and narrow the gap greatly.", "The gap in r²SCAN is usually too narrow, unless a real 4f level lies inside it."], "caution": "Some of these results are doubtful; see the notes after them.", "values": {"electron_frohlich_coupling": null, "electron_polaron_binding_meV": null, "electron_polaron_mass_m_e": null, "hole_frohlich_coupling": null, "hole_polaron_binding_meV": null, "hole_polaron_mass_m_e": null, "mean_longitudinal_polar_phonon_meV": 42}, "structure": {"cell": {"a": 13.161, "b": 5.824, "c": 5.885}, "sites": [["Pr", "4b", 0.1599, 0.0116, 0], ["Pr", "4b", 0.1668, 0.4927, 0.4717], ["P", "2a", 0, 0.5271, 0.9393], ["O", "2a", 0, 0.4392, 0.69], ["O", "2a", 0, 0.7919, 0.9326], ["O", "4b", 0.0944, 0.4359, 0.064], ["O", "4b", 0.2335, 0.7548, 0.7406], ["O", "4b", 0.2531, 0.7589, 0.2329], ["Cl", "2a", 0, -0.0221, 0.4057]], "relaxed_in": "r²SCAN", "starting_structure": "a calculated one from the Materials Project"}, "ground_state": {"method": "r²SCAN", "program": "our DFT code", "energy_above_hull_meV_per_atom": 2, "magnetic_order_without_4f_moments": "none"}, "notes_on_the_results": {"notes": ["ε∞ is 3.67 and ε₀ is 17.3, and 1/ε∞ − 1/ε₀, as a mean over directions, is 0.214. The longitudinal polar modes that screen most lie between 10 and 74 meV. One mean stands for them only roughly.", "Electrons, at Γ: the conductivity mass is 0.69, and α uses ⟨√m⟩² = 0.70. Summed over the polar modes, α is 3.49, and with a mean phonon of 42 meV the length √(ħ/2mω) is 11.4 Å. The polaron is bound by 155 meV, and its mass is 1.5. None of these numbers for the electrons counts as a value, since in r²SCAN another valley at a point near k = (0, 0.35, 0), or a flat stretch of the band, lies within 0.05 eV of their edge, and the model leaves that out.", "Holes, at a point near k = (0.33, 0.5, 0): the conductivity mass is 2.2, and α uses ⟨√m⟩² = 3.1, over 2 bands. Summed over the polar modes, α is 7.74, and with a mean phonon of 40 meV the length √(ħ/2mω) is 5.6 Å. The polaron is bound by 370 meV, and its mass is 280. With the band's anisotropy, the coupling is taken to add to the polaron's mass as α = 10.29 would in a round band. The bands' mixing, which is left out, would make the polaron heavier. By direction and band, the masses run from about 0.95 to 28 or more, so one mass stands for them only roughly. The polaron's binding and mass are unsure, since so strongly coupled a carrier may well trap itself and hop, which a large polaron's model doesn't describe. None of these numbers for the holes counts as a value, since in r²SCAN another valley at a point near k = (0.47, 0.01, 0.46), or a flat stretch of the band, lies within 0.05 eV of their edge, and the model leaves that out.", "The remaining notes are on the crystal's structure and ground state.", "The crystal's relaxation moved far from the starting structure."]}, "run_times": {"this_property": ["Our DFT code, r²SCAN DFPT Γ-point phonons, permittivity and Born charges with their ground state (28 atoms, 24 k-points, 96-point k-mesh for the field's response in a reduced basis): 18 min on 16 vCPUs (AMD EPYC).", "Our DFT code, r²SCAN single point with band energies, 4 runs (28 atoms, 24 k-points): from 15 s (bands at 25 k-points) to 46 s (bands at 99 k-points) on 16 vCPUs (AMD EPYC), summing to 1.8 min.", "Our DFT code, r²SCAN single point with band energies, 4 runs (28 atoms, 24 k-points): from 25 s (bands at 1 k-point) to 41 s (bands at 12 k-points) on 4 vCPUs (AMD EPYC), summing to 2.0 min.", "Together these used 5.5 vCPU-hours."]}}